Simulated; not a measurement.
{"material": "amorphous Sn₆₉In₂₄Al₇ oxide", "nominal_atomic_percent": {"Al": 2.46, "In": 8.44, "O": 64.85, "Sn": 24.25}, "how_its_cells_were_made": "The learned potential PET-MAD-S 1.6 cooled 6 melts of about 100 atoms (starting temperature 3500 to 4100 K) at 78 to 240 K/ps, with its pressure corrected to DFT's, to 45% of their starting temperature, and then to 300 K in a few ps. VASP, in r²SCAN+rVV10 without spin, then relaxed each glass's atoms and volume at 0 K. Springs kept the hot anions from pairing. So fast a quench leaves more disorder than a real glass has, and the composition may really crystallise or unmix.", "cell": "Number 5 of 6. One cell's values scatter about the glass's.", "atoms_in_the_cell": {"Al": 2, "In": 8, "O": 65, "Sn": 25}, "structure": {"method": "A learned potential's quench, last relaxed in r²SCAN+rVV10 by our DFT code.", "cubic_cell_side_angstrom": 10.871, "positions_angstrom": {"Al": [[8.31, 5.86, 5.39], [4.4, 1.65, 8.98]], "In": [[9.38, 8.8, 7.19], [7.7, 7.12, 2.72], [1.98, 9.37, 5.41], [3.2, 6.39, 4.21], [2.93, 5.44, 0.41], [8.97, 5.91, 10.68], [8.19, 9.33, 10.43], [1.1, 2.63, 0.67]], "O": [[7.76, 9.02, 4.15], [5.13, 10.75, 5.91], [4.78, 8.4, 0.04], [7.24, 2.08, 1.34], [4.95, 3.22, 9.57], [6.75, 8.57, 9.04], [5.22, 0.09, 9.08], [4.07, 2.29, 7.36], [1.02, 6.22, 4.07], [3.97, 5.01, 5.87], [2.69, 0.1, 4.27], [8.52, 4.29, 6.12], [9.69, 3.18, 8.42], [10.06, 3.23, 4.08], [0.38, 4.78, 6.51], [9.53, 8.23, 2.57], [10.46, 10.6, 7.89], [7.86, 10.2, 7.1], [7.68, 3.14, 10.0], [2.29, 0.07, 6.88], [6.73, 6.1, 4.7], [10.67, 5.78, 9.54], [9.96, 2.95, 1.22], [7.5, 2.08, 7.02], [4.8, 6.23, 8.48], [8.59, 10.61, 1.17], [0.49, 8.37, 0.73], [5.46, 10.55, 2.92], [10.85, 8.73, 5.64], [2.92, 0.99, 9.72], [6.13, 4.25, 6.97], [4.7, 2.26, 4.34], [10.46, 5.73, 1.45], [4.35, 4.85, 3.34], [7.6, 7.44, 0.46], [2.27, 1.61, 2.01], [7.92, 0.89, 3.91], [7.49, 5.64, 9.19], [2.5, 5.1, 8.01], [2.52, 7.35, 5.98], [0.05, 1.3, 10.27], [9.95, 1.54, 5.99], [5.93, 8.23, 6.19], [1.86, 3.89, 10.13], [6.99, 3.32, 3.92], [2.25, 2.73, 4.83], [8.21, 0.46, 9.58], [2.78, 6.9, 2.01], [4.88, 2.71, 1.72], [0.96, 7.45, 7.81], [3.95, 8.88, 8.19], [9.11, 5.87, 3.82], [9.56, 8.3, 9.27], [9.26, 6.84, 6.47], [2.05, 4.2, 1.9], [2.5, 7.06, 9.98], [1.63, 9.63, 9.45], [10.69, 0.36, 2.97], [3.05, 9.96, 1.17], [1.37, 8.88, 3.32], [7.78, 4.9, 1.45], [5.81, 7.83, 2.74], [1.21, 2.46, 7.61], [5.15, 5.45, 0.3], [3.84, 8.49, 4.06]], "Sn": [[6.16, 1.52, 2.94], [8.94, 0.96, 7.78], [5.87, 9.65, 7.55], [8.87, 1.6, 0.19], [5.77, 9.21, 4.47], [8.37, 2.46, 5.12], [3.02, 7.1, 7.97], [0.59, 7.83, 9.75], [4.11, 8.45, 1.98], [0.48, 7.34, 2.4], [7.82, 3.93, 8.07], [9.46, 4.37, 2.54], [1.22, 0.6, 8.61], [0.66, 4.24, 8.55], [6.01, 6.94, 9.97], [0.39, 6.75, 5.94], [5.63, 4.49, 4.9], [9.06, 10.13, 3.1], [4.32, 4.32, 7.8], [0.5, 2.94, 5.69], [3.57, 9.81, 9.98], [3.29, 3.11, 3.0], [3.57, 1.19, 5.72], [1.67, 10.68, 2.55], [6.2, 3.68, 0.44]]}}, "density": {"method": "The volume that VASP's r²SCAN+rVV10 gave after the learned potential's quench.", "known_error": "It was 4% from the measured density (root mean square) in 45 oxide glasses and dense films.", "g_per_cm3": 6.44}, "thermal_conductivity": {"method": "Calculated by the harmonic theory of Allen and Feldman, in r²SCAN+rVV10 without spin, by our plane-wave PAW DFT code. That relaxed the cell's atoms again at its volume, to 0.003 eV/Å, and found its force constants by perturbation theory, at 500 eV and Γ. They were interpolated to 4×4×4 wavevectors, with the long-ranged forces of the Born charges. A mode's diffusivity sums its couplings to the others by the heat flux, and we gave that sum's delta function a Gaussian's standard deviation of 1.1 meV, which is four spacings of the lower half of the modes. The modes have Bose–Einstein statistics, and the structure is frozen at every temperature. Anharmonicity, the long free paths of sound waves, any electrons' heat and a film's interfaces are left out.", "known_error": "It usually reads low, and it failed its check on films. For about 55 bulk oxide glasses at room temperature, it gave a median 0.8 of the measured value, and 0.65 to 1.1 for eight in ten. About a quarter of those were measured as diffusivities, which we multiplied by our own heat capacities. For 19 oxide and nitride films the median was 0.8 too, but that range was 0.5 to 1.6, and it predicted the changes between one laboratory's films no better than assuming none. In–Zn and In–Ga–Zn oxides read 0.45 to 0.75, and no oxide of Hf or Zr could be checked. Other temperatures are nearly unchecked, and the cold values can be much lower still, as Si₃N₄'s was at 100 K.", "at_300_k_w_per_m_k": 0.778, "along_x_y_and_z_at_300_k_w_per_m_k": [0.77, 0.773, 0.793], "by_temperature_w_per_m_k": {"100 K": 0.423, "150 K": 0.563, "200 K": 0.661, "250 K": 0.73, "300 K": 0.778, "400 K": 0.838, "500 K": 0.87, "600 K": 0.89}}, "dielectric_response": {"method": "Perturbation theory in r²SCAN+rVV10 by our DFT code, on a shifted 2×2×2 mesh, with the ions' part from the harmonic modes at Γ. One soft mode can dominate that part in a cell.", "known_error": "These weren't themselves checked against measurements. In 356 oxide cells both constants were a median 2% above those of a method in VASP, whose static constant erred by about 25% against measured oxides. That one was 1.6 to 1.8 times too high for five of nine films with much La or Zr, and only 0.4 to 0.6 of the four highest measured constants, those of Nb₂O₅, SrTa₂O₆, LaLuO₃ and a bismuth borate.", "electronic_dielectric_constant": 4.24, "static_dielectric_constant": 13.5, "mean_born_charges_e": {"Al": 2.73, "In": 3.33, "O": -2.07, "Sn": 4.1}}, "notes_on_the_results": {"remarks": ["1 of the 6 melts showed Bragg peaks at first, and ended amorphous only when cooled again, faster."]}, "run_times": ["r²SCAN+rVV10 relaxation, perturbation theory with a field and Allen–Feldman sums in our DFT code (100 atoms): 787 s on 16 vCPUs (AMD EPYC)."]}